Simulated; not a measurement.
{"material": "amorphous Zr₀.₉Ba₀.₁O₁.₃₈N₀.₃₅ on GaN", "family": "amorphous insulators on GaN and silicon carbide", "design": {"channel": "GaN", "host": "Zr", "guest": "Ba", "share": 0.1, "nitrogen": 0.2}, "what": "one periodic stack of amorphous Zr₀.₉Ba₀.₁O₁.₃₈N₀.₃₅ and GaN(0001), with two interfaces", "formula": "Ba4Ga120Zr36H18N136O61", "method": "Quenched from the melt with the learned potential PET-MAD, and partly relaxed in r²SCAN with the channel's inner planes held. The barriers use this stack's line-up, HSE06 edges for the channel, and dielectric-dependent PBE0 edges for the vibrating glass. The channel is two mirrored halves, whose backs are capped with hydrogen and face each other across a gap.", "check_against_measurements": {"summary": "Barriers for holes were compared with 18 photoemission values from three groups, mostly of simple oxides on GaN. A change of insulator within one group's values was 0.63 eV off, against 1.03 eV for predicting no change, but among the metal oxides alone it was hardly better than predicting no change. Barriers for electrons failed the same check (1.6 eV off, no better than no change), and oxynitrides, the interface's own dipole and the other properties are unchecked.", "properties": {"barrier for holes": {"bar": "missed, with an error in a change of 0.63 eV, where 0.5 was allowed and predicting no change gives 1.03", "least_change_taken_as_resolved": "0.65 eV"}}, "failed": {"barrier for electrons": "an error in a change of 1.63 eV, against a bar of 0.50 and 1.60 for predicting no change"}}, "known_limit": "Against 12 measured cases on GaN and SiC, ten of this method's conduction edges were within about 0.8 eV, as often high as low. MgO's was about 3 eV too low, and that of an oxide of Al and Ti 1.5 eV too high. So a change in the barrier for electrons between insulators was no better than predicting none.", "caveats": ["By our own rule, a cell is partly crystallised if its cations' strongest Bragg peak is over half a perfect crystal's. Glassy ones have 0.15 to 0.4 of it, and some lie between.", "The hybrid's gaps of these glasses can miss those of real films by about 2 eV either way. Silica's is 9.9 eV against a measured 8.9 (Afanas'ev and Stesmans, 2000), and MgO's barriers on GaN are 2.3 eV for holes and 0.1 for electrons, against a measured 1.2 and 2.8 (Supardan and colleagues, 2019)."], "against_photoemission": "This very pair wasn't compared. In the check's ZrO₂ on GaN, the insulator's conduction edge over the channel's valence edge is 0.32 eV below one group's measured value, and the barrier for holes is 0.75 eV above one group's measured value. Nitrogen moves the valence edge, and this design may miss by another amount.", "quench_ps": 13.8, "partly_crystallised": false, "strongest_bragg_peak_of_the_cations": 0.331, "barriers_ev": {"electrons": 0.572, "holes": 0.801}, "r2scan_gap_at_one_k_point_ev": 2.389, "largest_force_left_ev_angstrom": 0.091, "structure_from_learned_potential": {"lattice_angstrom": [[9.567, 5.524, 0.0], [-9.567, 5.524, 0.0], [0.0, 0.0, 46.968]], "sites_fractional": [["Ga", 0.9997, 0.4991, 0.5983], ["Ga", 0.1674, 0.8329, 0.5941], ["Ga", 0.0041, 0.0038, 0.5939], ["Ga", 0.1655, 0.3325, 0.5964], ["Ga", 0.336, 0.6677, 0.597], ["Ga", 0.3312, 0.1656, 0.5997], ["Ga", 0.4995, 0.4985, 0.5964], ["Ga", 0.6696, 0.8365, 0.6001], ["Ga", 0.4984, 0.9982, 0.5978], ["Ga", 0.6655, 0.3323, 0.5974], ["Ga", 0.832, 0.6706, 0.5969], ["Ga", 0.8323, 0.1664, 0.5959], ["N", 0.1674, 0.6638, 0.5835], ["N", 0.3341, 0.0014, 0.5834], ["N", 0.172, 0.1715, 0.5828], ["N", 0.333, 0.4998, 0.5836], ["N", 0.5025, 0.8341, 0.584], ["N", 0.4993, 0.3316, 0.5839], ["N", 0.6651, 0.6682, 0.5844], ["N", 0.8326, 0.0005, 0.5831], ["N", 0.6644, 0.1655, 0.5836], ["N", 0.8324, 0.5014, 0.5846], ["N", 0.9997, 0.8324, 0.5823], ["N", 0.9994, 0.3338, 0.5833], ["Ga", 0.167, 0.6658, 0.5419], ["Ga", 0.3344, 0.0013, 0.5421], ["Ga", 0.1688, 0.1682, 0.5417], ["Ga", 0.3333, 0.5001, 0.542], ["Ga", 0.501, 0.8336, 0.5425], ["Ga", 0.4997, 0.3325, 0.5424], ["Ga", 0.6664, 0.6672, 0.5425], ["Ga", 0.8322, 0.9996, 0.5419], ["Ga", 0.666, 0.1664, 0.5421], ["Ga", 0.8333, 0.5002, 0.5425], ["Ga", 0.9997, 0.833, 0.5412], ["Ga", 0.0, 0.3336, 0.5419], ["N", 0.0, 0.5, 0.5284], ["N", 0.1667, 0.8333, 0.5284], ["N", 0.0, 0.0, 0.5284], ["N", 0.1667, 0.3333, 0.5284], ["N", 0.3333, 0.6667, 0.5284], ["N", 0.3333, 0.1667, 0.5284], ["N", 0.5, 0.5, 0.5284], ["N", 0.6667, 0.8333, 0.5284], ["N", 0.5, 0.0, 0.5284], ["N", 0.6667, 0.3333, 0.5284], ["N", 0.8333, 0.6667, 0.5284], ["N", 0.8333, 0.1667, 0.5284], ["Ga", 0.0, 0.5, 0.4868], ["Ga", 0.1667, 0.8333, 0.4868], ["Ga", 0.0, 0.0, 0.4868], ["Ga", 0.1667, 0.3333, 0.4868], ["Ga", 0.3333, 0.6667, 0.4868], ["Ga", 0.3333, 0.1667, 0.4868], ["Ga", 0.5, 0.5, 0.4868], ["Ga", 0.6667, 0.8333, 0.4868], ["Ga", 0.5, 0.0, 0.4868], ["Ga", 0.6667, 0.3333, 0.4868], ["Ga", 0.8333, 0.6667, 0.4868], ["Ga", 0.8333, 0.1667, 0.4868], ["N", 0.1667, 0.6667, 0.4731], ["N", 0.3333, 1.0, 0.4731], ["N", 0.1667, 0.1667, 0.4731], ["N", 0.3333, 0.5, 0.4731], ["N", 0.5, 0.8333, 0.4731], ["N", 0.5, 0.3333, 0.4731], ["N", 0.6667, 0.6667, 0.4731], ["N", 0.8333, 1.0, 0.4731], ["N", 0.6667, 0.1667, 0.4731], ["N", 0.8333, 0.5, 0.4731], ["N", 0.0, 0.8333, 0.4731], ["N", 1.0, 0.3333, 0.4731], ["Ga", 0.1667, 0.6667, 0.4315], ["Ga", 0.3333, 1.0, 0.4315], ["Ga", 0.1667, 0.1667, 0.4315], ["Ga", 0.3333, 0.5, 0.4315], ["Ga", 0.5, 0.8333, 0.4315], ["Ga", 0.5, 0.3333, 0.4315], ["Ga", 0.6667, 0.6667, 0.4315], ["Ga", 0.8333, 1.0, 0.4315], ["Ga", 0.6667, 0.1667, 0.4315], ["Ga", 0.8333, 0.5, 0.4315], ["Ga", 0.0, 0.8333, 0.4315], ["Ga", 1.0, 0.3333, 0.4315], ["N", 0.0, 0.5, 0.4179], ["N", 0.1667, 0.8333, 0.4179], ["N", 0.0, 0.0, 0.4179], ["N", 0.1667, 0.3333, 0.4179], ["N", 0.3333, 0.6667, 0.4179], ["N", 0.3333, 0.1667, 0.4179], ["N", 0.5, 0.5, 0.4179], ["N", 0.6667, 0.8333, 0.4179], ["N", 0.5, 0.0, 0.4179], ["N", 0.6667, 0.3333, 0.4179], ["N", 0.8333, 0.6667, 0.4179], ["N", 0.8333, 0.1667, 0.4179], ["Ga", 0.0, 0.5, 0.3762], ["Ga", 0.1667, 0.8333, 0.3762], ["Ga", 0.0, 0.0, 0.3762], ["Ga", 0.1667, 0.3333, 0.3762], ["Ga", 0.3333, 0.6667, 0.3762], ["Ga", 0.3333, 0.1667, 0.3762], ["Ga", 0.5, 0.5, 0.3762], ["Ga", 0.6667, 0.8333, 0.3762], ["Ga", 0.5, 0.0, 0.3762], ["Ga", 0.6667, 0.3333, 0.3762], ["Ga", 0.8333, 0.6667, 0.3762], ["Ga", 0.8333, 0.1667, 0.3762], ["N", 0.1667, 0.6667, 0.3626], ["N", 0.3333, 1.0, 0.3626], ["N", 0.1667, 0.1667, 0.3626], ["N", 0.3333, 0.5, 0.3626], ["N", 0.5, 0.8333, 0.3626], ["N", 0.5, 0.3333, 0.3626], ["N", 0.6667, 0.6667, 0.3626], ["N", 0.8333, 1.0, 0.3626], ["N", 0.6667, 0.1667, 0.3626], ["N", 0.8333, 0.5, 0.3626], ["N", 0.0, 0.8333, 0.3626], ["N", 1.0, 0.3333, 0.3626], ["H", 0.3333, 1.0, 0.3408], ["H", 0.1667, 0.1667, 0.3408], ["H", 0.3333, 0.5, 0.3408], ["H", 0.5, 0.8333, 0.3408], ["H", 0.6667, 0.6667, 0.3408], ["H", 0.6667, 0.1667, 0.3408], ["H", 0.8333, 0.5, 0.3408], ["H", 0.0, 0.8333, 0.3408], ["H", 1.0, 0.3333, 0.3408], ["Ga", 0.0011, 0.5049, 0.999], ["Ga", 0.1688, 0.8371, 0.0003], ["Ga", 0.0085, 0.009, 0.0017], ["Ga", 0.1718, 0.3383, 0.0021], ["Ga", 0.3363, 0.6675, 0.0004], ["Ga", 0.3375, 0.1715, 0.0013], ["Ga", 0.506, 0.5054, 0.9997], ["Ga", 0.6702, 0.8391, 0.0022], ["Ga", 0.4998, 0.9986, 0.0002], ["Ga", 0.6674, 0.3334, 0.9979], ["Ga", 0.8358, 0.6745, 0.0], ["Ga", 0.8345, 0.1686, 0.9976], ["N", 0.1675, 0.6694, 0.0132], ["N", 0.3357, 0.0029, 0.0137], ["N", 0.1722, 0.1717, 0.0153], ["N", 0.3389, 0.5041, 0.0149], ["N", 0.5027, 0.8368, 0.0147], ["N", 0.5054, 0.3372, 0.0134], ["N", 0.6705, 0.6714, 0.0144], ["N", 0.8391, 0.007, 0.0137], ["N", 0.6678, 0.1676, 0.0127], ["N", 0.8328, 0.5038, 0.0119], ["N", 0.0036, 0.8377, 0.0139], ["N", 0.9997, 0.3365, 0.0131], ["Ga", 0.1668, 0.6665, 0.0549], ["Ga", 0.3338, 0.0002, 0.0554], ["Ga", 0.1677, 0.1675, 0.0561], ["Ga", 0.3347, 0.5008, 0.0556], ["Ga", 0.5003, 0.8339, 0.0557], ["Ga", 0.5014, 0.3343, 0.055], ["Ga", 0.667, 0.6669, 0.0555], ["Ga", 0.8345, 0.002, 0.0553], ["Ga", 0.6671, 0.1669, 0.0545], ["Ga", 0.8329, 0.5001, 0.0544], ["Ga", 0.0005, 0.8335, 0.0554], ["Ga", 0.9993, 0.3336, 0.0548], ["N", 0.0, 0.5, 0.0689], ["N", 0.1667, 0.8333, 0.0689], ["N", 0.0, 0.0, 0.0689], ["N", 0.1667, 0.3333, 0.0689], ["N", 0.3333, 0.6667, 0.0689], ["N", 0.3333, 0.1667, 0.0689], ["N", 0.5, 0.5, 0.0689], ["N", 0.6667, 0.8333, 0.0689], ["N", 0.5, 0.0, 0.0689], ["N", 0.6667, 0.3333, 0.0689], ["N", 0.8333, 0.6667, 0.0689], ["N", 0.8333, 0.1667, 0.0689], ["Ga", 0.0, 0.5, 0.1106], ["Ga", 0.1667, 0.8333, 0.1106], ["Ga", 0.0, 0.0, 0.1106], ["Ga", 0.1667, 0.3333, 0.1106], ["Ga", 0.3333, 0.6667, 0.1106], ["Ga", 0.3333, 0.1667, 0.1106], ["Ga", 0.5, 0.5, 0.1106], ["Ga", 0.6667, 0.8333, 0.1106], ["Ga", 0.5, 0.0, 0.1106], ["Ga", 0.6667, 0.3333, 0.1106], ["Ga", 0.8333, 0.6667, 0.1106], ["Ga", 0.8333, 0.1667, 0.1106], ["N", 0.1667, 0.6667, 0.1242], ["N", 0.3333, 1.0, 0.1242], ["N", 0.1667, 0.1667, 0.1242], ["N", 0.3333, 0.5, 0.1242], ["N", 0.5, 0.8333, 0.1242], ["N", 0.5, 0.3333, 0.1242], ["N", 0.6667, 0.6667, 0.1242], ["N", 0.8333, 1.0, 0.1242], ["N", 0.6667, 0.1667, 0.1242], ["N", 0.8333, 0.5, 0.1242], ["N", 0.0, 0.8333, 0.1242], ["N", 1.0, 0.3333, 0.1242], ["Ga", 0.1667, 0.6667, 0.1659], ["Ga", 0.3333, 1.0, 0.1659], ["Ga", 0.1667, 0.1667, 0.1659], ["Ga", 0.3333, 0.5, 0.1659], ["Ga", 0.5, 0.8333, 0.1659], ["Ga", 0.5, 0.3333, 0.1659], ["Ga", 0.6667, 0.6667, 0.1659], ["Ga", 0.8333, 1.0, 0.1659], ["Ga", 0.6667, 0.1667, 0.1659], ["Ga", 0.8333, 0.5, 0.1659], ["Ga", 0.0, 0.8333, 0.1659], ["Ga", 1.0, 0.3333, 0.1659], ["N", 0.0, 0.5, 0.1795], ["N", 0.1667, 0.8333, 0.1795], ["N", 0.0, 0.0, 0.1795], ["N", 0.1667, 0.3333, 0.1795], ["N", 0.3333, 0.6667, 0.1795], ["N", 0.3333, 0.1667, 0.1795], ["N", 0.5, 0.5, 0.1795], ["N", 0.6667, 0.8333, 0.1795], ["N", 0.5, 0.0, 0.1795], ["N", 0.6667, 0.3333, 0.1795], ["N", 0.8333, 0.6667, 0.1795], ["N", 0.8333, 0.1667, 0.1795], ["Ga", 0.0, 0.5, 0.2212], ["Ga", 0.1667, 0.8333, 0.2212], ["Ga", 0.0, 0.0, 0.2212], ["Ga", 0.1667, 0.3333, 0.2212], ["Ga", 0.3333, 0.6667, 0.2212], ["Ga", 0.3333, 0.1667, 0.2212], ["Ga", 0.5, 0.5, 0.2212], ["Ga", 0.6667, 0.8333, 0.2212], ["Ga", 0.5, 0.0, 0.2212], ["Ga", 0.6667, 0.3333, 0.2212], ["Ga", 0.8333, 0.6667, 0.2212], ["Ga", 0.8333, 0.1667, 0.2212], ["N", 0.1667, 0.6667, 0.2348], ["N", 0.3333, 1.0, 0.2348], ["N", 0.1667, 0.1667, 0.2348], ["N", 0.3333, 0.5, 0.2348], ["N", 0.5, 0.8333, 0.2348], ["N", 0.5, 0.3333, 0.2348], ["N", 0.6667, 0.6667, 0.2348], ["N", 0.8333, 1.0, 0.2348], ["N", 0.6667, 0.1667, 0.2348], ["N", 0.8333, 0.5, 0.2348], ["N", 0.0, 0.8333, 0.2348], ["N", 1.0, 0.3333, 0.2348], ["H", 0.3333, 1.0, 0.2565], ["H", 0.1667, 0.1667, 0.2565], ["H", 0.3333, 0.5, 0.2565], ["H", 0.5, 0.8333, 0.2565], ["H", 0.6667, 0.6667, 0.2565], ["H", 0.6667, 0.1667, 0.2565], ["H", 0.8333, 0.5, 0.2565], ["H", 0.0, 0.8333, 0.2565], ["H", 1.0, 0.3333, 0.2565], ["O", 0.2754, 0.5369, 0.7978], ["N", 0.1254, 0.6871, 0.8021], ["Zr", 0.5173, 0.8293, 0.6625], ["O", 0.0663, 0.3384, 0.9022], ["Zr", 0.8592, 0.8688, 0.9401], ["O", 0.8215, 0.302, 0.6886], ["O", 0.1433, 0.2485, 0.7951], ["Zr", 0.3239, 0.7114, 0.819], ["O", 0.6503, 0.3144, 0.6376], ["O", 0.9879, 0.1706, 0.7401], ["Zr", 0.3424, 0.3573, 0.9413], ["N", 0.6876, 0.8513, 0.6405], ["O", 0.6973, 0.7734, 0.9096], ["O", 0.8113, 0.6104, 0.7411], ["Zr", 0.1064, 0.5502, 0.77], ["O", 0.9327, 0.1024, 0.6804], ["O", 0.9953, 0.0933, 0.8577], ["O", 0.7771, 0.5073, 0.8082], ["N", 0.3609, 0.6924, 0.9614], ["Ba", 0.4779, 0.026, 0.7349], ["Zr", 0.9655, 0.7902, 0.7203], ["O", 0.2485, 0.4184, 0.8557], ["O", 0.0404, 0.8982, 0.8141], ["Zr", 0.6941, 0.1679, 0.8659], ["Zr", 0.667, 0.8591, 0.8124], ["O", 0.0578, 0.9313, 0.7493], ["Zr", 0.621, 0.8519, 0.879], ["O", 0.6849, 0.843, 0.9626], ["O", 0.6438, 0.9996, 0.6903], ["Zr", 0.996, 0.6739, 0.6552], ["O", 0.9711, 0.3864, 0.7979], ["O", 0.8489, 0.7087, 0.9602], ["O", 0.734, 0.7943, 0.8497], ["N", 0.4441, 0.7179, 0.853], ["Zr", 0.6179, 0.6142, 0.7073], ["O", 0.9943, 0.4988, 0.959], ["O", 0.1859, 0.8604, 0.9603], ["Zr", 0.9932, 0.3409, 0.6604], ["O", 0.7266, 0.0981, 0.7466], ["N", 0.8449, 0.03, 0.7972], ["Zr", 0.3185, 0.9771, 0.6595], ["O", 0.9815, 0.6089, 0.6976], ["O", 0.3909, 0.3887, 0.689], ["N", 0.3346, 0.0162, 0.7852], ["Zr", 0.019, 0.3437, 0.9435], ["O", 0.5347, 0.5426, 0.7445], ["Ba", 0.8121, 0.5231, 0.925], ["N", 0.1756, 0.337, 0.9622], ["O", 0.3642, 0.6644, 0.6368], ["Zr", 0.662, 0.1586, 0.661], ["O", 0.1653, 0.4716, 0.6866], ["Zr", 0.4514, 0.2552, 0.8763], ["Zr", 0.332, 0.492, 0.6602], ["Zr", 0.1379, 0.8621, 0.7809], ["O", 0.3312, 0.1793, 0.9616], ["O", 0.2535, 0.5792, 0.7413], ["O", 0.1201, 0.7256, 0.7445], ["Zr", 0.6497, 0.1435, 0.9379], ["O", 0.4935, 0.8399, 0.7958], ["O", 0.1526, 0.6049, 0.8514], ["Ba", 0.125, 0.8438, 0.8683], ["O", 0.6878, 0.051, 0.9], ["N", 0.5161, 0.5132, 0.9595], ["O", 0.6471, 0.3405, 0.75], ["Zr", 0.1469, 0.245, 0.8793], ["N", 0.4914, 0.9864, 0.639], ["O", 0.1598, 0.3496, 0.6366], ["N", 0.3229, 0.831, 0.69], ["O", 0.0187, 0.0135, 0.632], ["Zr", 0.0229, 0.0657, 0.8173], ["O", 0.6674, 0.9955, 0.8453], ["Zr", 0.6579, 0.5075, 0.7723], ["O", 0.5238, 0.1598, 0.8457], ["Zr", 0.1981, 0.0222, 0.9345], ["O", 0.0164, 0.9086, 0.9111], ["O", 0.0273, 0.0127, 0.962], ["O", 0.6599, 0.6659, 0.8009], ["O", 0.3704, 0.5121, 0.9114], ["O", 0.8904, 0.6206, 0.8578], ["Zr", 0.8821, 0.9091, 0.6594], ["O", 0.4942, 0.994, 0.9595], ["Ba", 0.2591, 0.3453, 0.7361], ["O", 0.4794, 0.4734, 0.636], ["Zr", 0.8906, 0.2035, 0.7713], ["N", 0.995, 0.5003, 0.6389], ["O", 0.6773, 0.4823, 0.6912], ["Zr", 0.7206, 0.6078, 0.8395], ["N", 0.7934, 0.8263, 0.7078], ["Zr", 0.8189, 0.0301, 0.7147], ["O", 0.4964, 0.1571, 0.6848], ["O", 0.4609, 0.3663, 0.7941], ["Zr", 0.1901, 0.6517, 0.7085], ["Zr", 0.7971, 0.4257, 0.7194], ["O", 0.5614, 0.4491, 0.8607], ["O", 0.6147, 0.2487, 0.8985], ["Zr", 0.96, 0.5112, 0.831], ["Zr", 0.515, 0.6809, 0.9402], ["O", 0.4778, 0.6578, 0.6878], ["O", 0.8616, 0.3359, 0.8545], ["N", 0.2859, 0.2143, 0.9041], ["N", 0.2948, 0.2002, 0.8398], ["Zr", 0.491, 0.3192, 0.6615], ["O", 0.4534, 0.7839, 0.9075], ["N", 0.3377, 0.1574, 0.6399], ["O", 0.829, 0.1907, 0.6356], ["N", 0.8312, 0.174, 0.9562], ["Zr", 0.308, 0.3865, 0.817], ["Zr", 0.4213, 0.1764, 0.8111], ["O", 0.0399, 0.8618, 0.6807], ["O", 0.3143, 0.9719, 0.9095], ["O", 0.6659, 0.3137, 0.9581], ["O", 0.9449, 0.4173, 0.7439], ["Zr", 0.3094, 0.8062, 0.9356], ["Zr", 0.2873, 0.5989, 0.8836], ["O", 0.1682, 0.8206, 0.6341], ["O", 0.8505, 0.701, 0.6371], ["O", 0.1766, 0.6663, 0.907]]}, "structure_after_r2scan": {"lattice_angstrom": [[9.567, 5.524, 0.0], [-9.567, 5.524, 0.0], [0.0, 0.0, 46.968]], "sites_fractional": [["Ga", 0.999, 0.4979, 0.5986], ["Ga", 0.166, 0.8313, 0.5943], ["Ga", 0.0025, 0.0018, 0.5943], ["Ga", 0.1641, 0.3305, 0.5965], ["Ga", 0.3351, 0.6656, 0.5971], ["Ga", 0.3298, 0.1632, 0.6], ["Ga", 0.4982, 0.4962, 0.5967], ["Ga", 0.6689, 0.8346, 0.6002], ["Ga", 0.4971, 0.996, 0.5981], ["Ga", 0.6646, 0.3303, 0.5976], ["Ga", 0.831, 0.6685, 0.5969], ["Ga", 0.8311, 0.1646, 0.596], ["N", 0.1671, 0.6628, 0.5836], ["N", 0.3331, 0.9994, 0.5836], ["N", 0.1706, 0.1695, 0.583], ["N", 0.3319, 0.4978, 0.5836], ["N", 0.5017, 0.8322, 0.5841], ["N", 0.4984, 0.3297, 0.584], ["N", 0.664, 0.666, 0.5844], ["N", 0.8319, 0.9993, 0.5832], ["N", 0.6634, 0.1638, 0.5837], ["N", 0.8315, 0.4996, 0.5846], ["N", 0.9988, 0.8311, 0.5824], ["N", 0.9983, 0.3323, 0.5835], ["Ga", 0.1669, 0.6655, 0.5421], ["Ga", 0.3343, 0.0011, 0.5422], ["Ga", 0.1685, 0.1678, 0.5419], ["Ga", 0.3332, 0.4998, 0.5421], ["Ga", 0.5009, 0.8336, 0.5426], ["Ga", 0.4995, 0.3323, 0.5425], ["Ga", 0.6663, 0.6672, 0.5425], ["Ga", 0.8322, 0.9995, 0.542], ["Ga", 0.6658, 0.1662, 0.5422], ["Ga", 0.833, 0.4999, 0.5426], ["Ga", 0.9996, 0.8328, 0.5413], ["Ga", 0.9999, 0.3335, 0.5421], ["N", 0.0, 0.5, 0.5284], ["N", 0.1667, 0.8333, 0.5284], ["N", 0.0, 0.0, 0.5284], ["N", 0.1667, 0.3333, 0.5284], ["N", 0.3333, 0.6667, 0.5284], ["N", 0.3333, 0.1667, 0.5284], ["N", 0.5, 0.5, 0.5284], ["N", 0.6667, 0.8333, 0.5284], ["N", 0.5, 0.0, 0.5284], ["N", 0.6667, 0.3333, 0.5284], ["N", 0.8333, 0.6667, 0.5284], ["N", 0.8333, 0.1667, 0.5284], ["Ga", 0.0, 0.5, 0.4868], ["Ga", 0.1667, 0.8333, 0.4868], ["Ga", 0.0, 0.0, 0.4868], ["Ga", 0.1667, 0.3333, 0.4868], ["Ga", 0.3333, 0.6667, 0.4868], ["Ga", 0.3333, 0.1667, 0.4868], ["Ga", 0.5, 0.5, 0.4868], ["Ga", 0.6667, 0.8333, 0.4868], ["Ga", 0.5, 0.0, 0.4868], ["Ga", 0.6667, 0.3333, 0.4868], ["Ga", 0.8333, 0.6667, 0.4868], ["Ga", 0.8333, 0.1667, 0.4868], ["N", 0.1667, 0.6667, 0.4731], ["N", 0.3333, 1.0, 0.4731], ["N", 0.1667, 0.1667, 0.4731], ["N", 0.3333, 0.5, 0.4731], ["N", 0.5, 0.8333, 0.4731], ["N", 0.5, 0.3333, 0.4731], ["N", 0.6667, 0.6667, 0.4731], ["N", 0.8333, 1.0, 0.4731], ["N", 0.6667, 0.1667, 0.4731], ["N", 0.8333, 0.5, 0.4731], ["N", 0.0, 0.8333, 0.4731], ["N", 1.0, 0.3333, 0.4731], ["Ga", 0.1667, 0.6667, 0.4315], ["Ga", 0.3333, 1.0, 0.4315], ["Ga", 0.1667, 0.1667, 0.4315], ["Ga", 0.3333, 0.5, 0.4315], ["Ga", 0.5, 0.8333, 0.4315], ["Ga", 0.5, 0.3333, 0.4315], ["Ga", 0.6667, 0.6667, 0.4315], ["Ga", 0.8333, 1.0, 0.4315], ["Ga", 0.6667, 0.1667, 0.4315], ["Ga", 0.8333, 0.5, 0.4315], ["Ga", 0.0, 0.8333, 0.4315], ["Ga", 1.0, 0.3333, 0.4315], ["N", 0.0, 0.5, 0.4179], ["N", 0.1667, 0.8333, 0.4179], ["N", 0.0, 0.0, 0.4179], ["N", 0.1667, 0.3333, 0.4179], ["N", 0.3333, 0.6667, 0.4179], ["N", 0.3333, 0.1667, 0.4179], ["N", 0.5, 0.5, 0.4179], ["N", 0.6667, 0.8333, 0.4179], ["N", 0.5, 0.0, 0.4179], ["N", 0.6667, 0.3333, 0.4179], ["N", 0.8333, 0.6667, 0.4179], ["N", 0.8333, 0.1667, 0.4179], ["Ga", 0.0, 0.5, 0.3762], ["Ga", 0.1667, 0.8333, 0.3762], ["Ga", 0.0, 0.0, 0.3762], ["Ga", 0.1667, 0.3333, 0.3762], ["Ga", 0.3333, 0.6667, 0.3762], ["Ga", 0.3333, 0.1667, 0.3762], ["Ga", 0.5, 0.5, 0.3762], ["Ga", 0.6667, 0.8333, 0.3762], ["Ga", 0.5, 0.0, 0.3762], ["Ga", 0.6667, 0.3333, 0.3762], ["Ga", 0.8333, 0.6667, 0.3762], ["Ga", 0.8333, 0.1667, 0.3762], ["N", 0.1667, 0.6667, 0.3626], ["N", 0.3333, 1.0, 0.3626], ["N", 0.1667, 0.1667, 0.3626], ["N", 0.3333, 0.5, 0.3626], ["N", 0.5, 0.8333, 0.3626], ["N", 0.5, 0.3333, 0.3626], ["N", 0.6667, 0.6667, 0.3626], ["N", 0.8333, 1.0, 0.3626], ["N", 0.6667, 0.1667, 0.3626], ["N", 0.8333, 0.5, 0.3626], ["N", 0.0, 0.8333, 0.3626], ["N", 1.0, 0.3333, 0.3626], ["H", 0.3333, 1.0, 0.3408], ["H", 0.1667, 0.1667, 0.3408], ["H", 0.3333, 0.5, 0.3408], ["H", 0.5, 0.8333, 0.3408], ["H", 0.6667, 0.6667, 0.3408], ["H", 0.6667, 0.1667, 0.3408], ["H", 0.8333, 0.5, 0.3408], ["H", 0.0, 0.8333, 0.3408], ["H", 1.0, 0.3333, 0.3408], ["Ga", 0.9997, 0.5026, 0.9995], ["Ga", 0.1668, 0.8349, 0.0005], ["Ga", 0.0052, 0.0056, 0.0012], ["Ga", 0.1693, 0.3356, 0.0021], ["Ga", 0.3344, 0.6661, 0.0003], ["Ga", 0.3348, 0.1688, 0.0011], ["Ga", 0.5028, 0.5027, 0.9999], ["Ga", 0.6677, 0.8361, 0.0023], ["Ga", 0.4978, 0.9969, 0.0001], ["Ga", 0.6659, 0.332, 0.9974], ["Ga", 0.8329, 0.6702, 0.0], ["Ga", 0.8323, 0.1665, 0.9974], ["N", 0.166, 0.668, 0.0134], ["N", 0.334, 0.0011, 0.0136], ["N", 0.1694, 0.1684, 0.0151], ["N", 0.3363, 0.502, 0.0149], ["N", 0.5011, 0.8353, 0.0147], ["N", 0.5033, 0.3347, 0.0132], ["N", 0.6683, 0.6687, 0.0144], ["N", 0.8369, 0.0045, 0.0134], ["N", 0.6659, 0.166, 0.0126], ["N", 0.8311, 0.5011, 0.0121], ["N", 0.0009, 0.8349, 0.0137], ["N", 0.9978, 0.334, 0.0133], ["Ga", 0.1666, 0.6666, 0.055], ["Ga", 0.3338, 0.0003, 0.0553], ["Ga", 0.1672, 0.167, 0.056], ["Ga", 0.3342, 0.5006, 0.0557], ["Ga", 0.4999, 0.8337, 0.0557], ["Ga", 0.5012, 0.3339, 0.0548], ["Ga", 0.6668, 0.6665, 0.0555], ["Ga", 0.8341, 0.0016, 0.0551], ["Ga", 0.6669, 0.1668, 0.0544], ["Ga", 0.8325, 0.4998, 0.0545], ["Ga", 0.0001, 0.8333, 0.0553], ["Ga", 0.999, 0.3331, 0.0549], ["N", 0.0, 0.5, 0.0689], ["N", 0.1667, 0.8333, 0.0689], ["N", 0.0, 0.0, 0.0689], ["N", 0.1667, 0.3333, 0.0689], ["N", 0.3333, 0.6667, 0.0689], ["N", 0.3333, 0.1667, 0.0689], ["N", 0.5, 0.5, 0.0689], ["N", 0.6667, 0.8333, 0.0689], ["N", 0.5, 0.0, 0.0689], ["N", 0.6667, 0.3333, 0.0689], ["N", 0.8333, 0.6667, 0.0689], ["N", 0.8333, 0.1667, 0.0689], ["Ga", 0.0, 0.5, 0.1106], ["Ga", 0.1667, 0.8333, 0.1106], ["Ga", 0.0, 0.0, 0.1106], ["Ga", 0.1667, 0.3333, 0.1106], ["Ga", 0.3333, 0.6667, 0.1106], ["Ga", 0.3333, 0.1667, 0.1106], ["Ga", 0.5, 0.5, 0.1106], ["Ga", 0.6667, 0.8333, 0.1106], ["Ga", 0.5, 0.0, 0.1106], ["Ga", 0.6667, 0.3333, 0.1106], ["Ga", 0.8333, 0.6667, 0.1106], ["Ga", 0.8333, 0.1667, 0.1106], ["N", 0.1667, 0.6667, 0.1242], ["N", 0.3333, 1.0, 0.1242], ["N", 0.1667, 0.1667, 0.1242], ["N", 0.3333, 0.5, 0.1242], ["N", 0.5, 0.8333, 0.1242], ["N", 0.5, 0.3333, 0.1242], ["N", 0.6667, 0.6667, 0.1242], ["N", 0.8333, 1.0, 0.1242], ["N", 0.6667, 0.1667, 0.1242], ["N", 0.8333, 0.5, 0.1242], ["N", 0.0, 0.8333, 0.1242], ["N", 1.0, 0.3333, 0.1242], ["Ga", 0.1667, 0.6667, 0.1659], ["Ga", 0.3333, 1.0, 0.1659], ["Ga", 0.1667, 0.1667, 0.1659], ["Ga", 0.3333, 0.5, 0.1659], ["Ga", 0.5, 0.8333, 0.1659], ["Ga", 0.5, 0.3333, 0.1659], ["Ga", 0.6667, 0.6667, 0.1659], ["Ga", 0.8333, 1.0, 0.1659], ["Ga", 0.6667, 0.1667, 0.1659], ["Ga", 0.8333, 0.5, 0.1659], ["Ga", 0.0, 0.8333, 0.1659], ["Ga", 1.0, 0.3333, 0.1659], ["N", 0.0, 0.5, 0.1795], ["N", 0.1667, 0.8333, 0.1795], ["N", 0.0, 0.0, 0.1795], ["N", 0.1667, 0.3333, 0.1795], ["N", 0.3333, 0.6667, 0.1795], ["N", 0.3333, 0.1667, 0.1795], ["N", 0.5, 0.5, 0.1795], ["N", 0.6667, 0.8333, 0.1795], ["N", 0.5, 0.0, 0.1795], ["N", 0.6667, 0.3333, 0.1795], ["N", 0.8333, 0.6667, 0.1795], ["N", 0.8333, 0.1667, 0.1795], ["Ga", 0.0, 0.5, 0.2212], ["Ga", 0.1667, 0.8333, 0.2212], ["Ga", 0.0, 0.0, 0.2212], ["Ga", 0.1667, 0.3333, 0.2212], ["Ga", 0.3333, 0.6667, 0.2212], ["Ga", 0.3333, 0.1667, 0.2212], ["Ga", 0.5, 0.5, 0.2212], ["Ga", 0.6667, 0.8333, 0.2212], ["Ga", 0.5, 0.0, 0.2212], ["Ga", 0.6667, 0.3333, 0.2212], ["Ga", 0.8333, 0.6667, 0.2212], ["Ga", 0.8333, 0.1667, 0.2212], ["N", 0.1667, 0.6667, 0.2348], ["N", 0.3333, 1.0, 0.2348], ["N", 0.1667, 0.1667, 0.2348], ["N", 0.3333, 0.5, 0.2348], ["N", 0.5, 0.8333, 0.2348], ["N", 0.5, 0.3333, 0.2348], ["N", 0.6667, 0.6667, 0.2348], ["N", 0.8333, 1.0, 0.2348], ["N", 0.6667, 0.1667, 0.2348], ["N", 0.8333, 0.5, 0.2348], ["N", 0.0, 0.8333, 0.2348], ["N", 1.0, 0.3333, 0.2348], ["H", 0.3333, 1.0, 0.2565], ["H", 0.1667, 0.1667, 0.2565], ["H", 0.3333, 0.5, 0.2565], ["H", 0.5, 0.8333, 0.2565], ["H", 0.6667, 0.6667, 0.2565], ["H", 0.6667, 0.1667, 0.2565], ["H", 0.8333, 0.5, 0.2565], ["H", 0.0, 0.8333, 0.2565], ["H", 1.0, 0.3333, 0.2565], ["O", 0.2642, 0.5266, 0.7981], ["N", 0.1141, 0.6749, 0.8023], ["Zr", 0.5154, 0.8234, 0.6624], ["O", 0.0639, 0.3346, 0.9018], ["Zr", 0.8488, 0.8544, 0.94], ["O", 0.8171, 0.2952, 0.6886], ["O", 0.1314, 0.2386, 0.795], ["Zr", 0.3148, 0.7038, 0.819], ["O", 0.6468, 0.3085, 0.6376], ["O", 0.9801, 0.1611, 0.7403], ["Zr", 0.3353, 0.3503, 0.9411], ["N", 0.6849, 0.8468, 0.6405], ["O", 0.687, 0.7647, 0.9097], ["O", 0.8016, 0.6009, 0.7415], ["Zr", 0.0979, 0.5392, 0.7703], ["O", 0.9251, 0.0941, 0.6808], ["O", 0.9853, 0.0758, 0.8584], ["O", 0.7647, 0.4927, 0.8087], ["N", 0.3528, 0.6862, 0.9612], ["Ba", 0.47, 0.015, 0.7361], ["Zr", 0.9567, 0.7807, 0.7206], ["O", 0.2386, 0.408, 0.8555], ["O", 0.027, 0.8828, 0.8144], ["Zr", 0.6833, 0.156, 0.8659], ["Zr", 0.6582, 0.8461, 0.8125], ["O", 0.048, 0.9213, 0.7496], ["Zr", 0.6084, 0.8402, 0.8788], ["O", 0.6772, 0.8335, 0.9628], ["O", 0.6372, 0.9923, 0.6905], ["Zr", 0.9942, 0.6709, 0.6555], ["O", 0.9588, 0.3756, 0.7978], ["O", 0.8395, 0.6948, 0.96], ["O", 0.7191, 0.7793, 0.8501], ["N", 0.4307, 0.7053, 0.8532], ["Zr", 0.6081, 0.6031, 0.7075], ["O", 0.9952, 0.4949, 0.9597], ["O", 0.1812, 0.8552, 0.9605], ["Zr", 0.9894, 0.336, 0.6602], ["O", 0.7186, 0.0848, 0.7476], ["N", 0.8378, 0.0178, 0.7979], ["Zr", 0.3168, 0.9724, 0.6598], ["O", 0.9746, 0.6016, 0.6976], ["O", 0.39, 0.3861, 0.689], ["N", 0.3223, 0.0036, 0.7859], ["Zr", 0.016, 0.3396, 0.9432], ["O", 0.5246, 0.5294, 0.7445], ["Ba", 0.8311, 0.5244, 0.923], ["N", 0.169, 0.3297, 0.9623], ["O", 0.3614, 0.6595, 0.6367], ["Zr", 0.6585, 0.1528, 0.6613], ["O", 0.1597, 0.4617, 0.6868], ["Zr", 0.4424, 0.2426, 0.8774], ["Zr", 0.3278, 0.4868, 0.6602], ["Zr", 0.1263, 0.8494, 0.7811], ["O", 0.3228, 0.1723, 0.9615], ["O", 0.2457, 0.5682, 0.7416], ["O", 0.1136, 0.7171, 0.7447], ["Zr", 0.6447, 0.1403, 0.938], ["O", 0.4852, 0.826, 0.7955], ["O", 0.1405, 0.5941, 0.8519], ["Ba", 0.1139, 0.8389, 0.8674], ["O", 0.6757, 0.0402, 0.9002], ["N", 0.5058, 0.5062, 0.9596], ["O", 0.638, 0.3292, 0.7497], ["Zr", 0.138, 0.2336, 0.8787], ["N", 0.4885, 0.9805, 0.6392], ["O", 0.1559, 0.3448, 0.6366], ["N", 0.3129, 0.8214, 0.6899], ["O", 0.0143, 0.0114, 0.6324], ["Zr", 0.0177, 0.0551, 0.8178], ["O", 0.6564, 0.9837, 0.8454], ["Zr", 0.6477, 0.4949, 0.7725], ["O", 0.5092, 0.1446, 0.8464], ["Zr", 0.1887, 0.0136, 0.9343], ["O", 0.0061, 0.8888, 0.9116], ["O", 0.0167, 0.0035, 0.9614], ["O", 0.6504, 0.6532, 0.8011], ["O", 0.3625, 0.504, 0.9113], ["O", 0.8794, 0.6093, 0.8583], ["Zr", 0.8788, 0.9045, 0.6597], ["O", 0.4903, 0.991, 0.9596], ["Ba", 0.2501, 0.3334, 0.7358], ["O", 0.4756, 0.468, 0.6361], ["Zr", 0.8837, 0.1904, 0.7723], ["N", 0.9949, 0.4984, 0.6391], ["O", 0.6716, 0.475, 0.691], ["Zr", 0.7084, 0.594, 0.8398], ["N", 0.7851, 0.8162, 0.7079], ["Zr", 0.8116, 0.0205, 0.7152], ["O", 0.4912, 0.1507, 0.6849], ["O", 0.4493, 0.3529, 0.7943], ["Zr", 0.1814, 0.6415, 0.7091], ["Zr", 0.7902, 0.4172, 0.7195], ["O", 0.5476, 0.4335, 0.8605], ["O", 0.6105, 0.2441, 0.8987], ["Zr", 0.9487, 0.4997, 0.8312], ["Zr", 0.5063, 0.6733, 0.9401], ["O", 0.472, 0.6526, 0.688], ["O", 0.8516, 0.3246, 0.8548], ["N", 0.2753, 0.2041, 0.9042], ["N", 0.2769, 0.1856, 0.8401], ["Zr", 0.4881, 0.314, 0.6614], ["O", 0.4402, 0.7734, 0.9073], ["N", 0.3343, 0.1519, 0.64], ["O", 0.8247, 0.1855, 0.6356], ["N", 0.8282, 0.172, 0.956], ["Zr", 0.2973, 0.3772, 0.8169], ["Zr", 0.4079, 0.1643, 0.812], ["O", 0.0323, 0.8558, 0.681], ["O", 0.3064, 0.9655, 0.9092], ["O", 0.6663, 0.3138, 0.9577], ["O", 0.9389, 0.4105, 0.7434], ["Zr", 0.3008, 0.7991, 0.9353], ["Zr", 0.2716, 0.5857, 0.8839], ["O", 0.1648, 0.8192, 0.6341], ["O", 0.8488, 0.6962, 0.6369], ["O", 0.1621, 0.6552, 0.9079]]}, "definitions": "The barrier for holes is the channel's valence edge less the insulator's, and that for electrons is the insulator's conduction edge less the channel's. By our own rule, the glass's valence edge passes over one filled level for every 20 anions, which in oxides usually puts it 0.2 to 0.7 eV under the highest, and with nitrogen can put it further. Its conduction edge passes over up to as many empty levels that are spread over fewer than ten atoms.", "run_times": ["r²SCAN and HSE06 on the channel's crystal (4 atoms): 11 s on 16 vCPUs (Intel Xeon).", "melt, quench and vibrations of the glass with PET-MAD, 6 runs (101 atoms): 837 to 1,061 s each on 4 vCPUs (Intel Xeon).", "r²SCAN relaxation of the glass in the DFT code, 6 runs (101 atoms): 214 to 710 s each on 16 vCPUs (Intel Xeon).", "levels of the glass in the DFT code, once with HSE06 and twice with dielectric-dependent PBE0, 6 runs (101 atoms): 365 to 1,141 s each on 16 vCPUs (Intel Xeon).", "melt and quench of the insulator on the channel with PET-MAD, 10 runs (285 atoms): 1,297 to 2,014 s each on 16 vCPUs (AMD EPYC).", "r²SCAN relaxation of the stack in the DFT code, 10 runs (375 atoms): 410 to 1,495 s each on 16 vCPUs (Intel Xeon)."]}